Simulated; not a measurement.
{"formula": "ScZrIn2", "space_group": "Cmmm", "property": "electric field gradients and quadrupole couplings", "method": {"name": "r²SCAN", "program": "dft", "known_error": "In our tests on 74 crystals, none a known magnet or with a U, 83 quadrupole couplings lay typically 10% from the measured ones, but small ones can be far off, and in four salts with nearly degenerate d orbitals Fe's Mössbauer splittings were mostly 1.6 to 3 times too large."}, "notes": ["The gradients are for atoms at rest. Vzz is the tensor's principal value of largest size. A coupling is the size of eQVzz/h, for the isotope's tabulated quadrupole moment Q (Stone, IAEA, INDC(NDS)-0833, 2021).", "Spin–orbit coupling is left out, which can move the gradients at and beside In. In our tests it moved some heavy elements' by next to nothing, and Bi's in Bi₂Se₃ by over half.", "The gradients are those of the magnetic state, whose order, uneven filling of the orbitals or slight distortion can give a site a gradient or an asymmetry that the structure's symmetry forbids. Where it makes a site's atoms differ, the largest is given. An NQR line leaves out the hyperfine field of that order, which would split it.", "The remaining notes are on the crystal's structure and ground state.", "r²SCAN can give a metal moments that are too large, or that the real one lacks, and can choose the wrong order."], "caution": "Some of these results are doubtful; see the notes after them.", "structure": {"cell": {"a": 6.345, "b": 8.845, "c": 3.15}, "sites": [["Sc", "2a", 0, 0, 0], ["Zr", "2b", 0.5, 0, 0], ["In", "4f", 0.25, 0.25, 0.5]], "relaxed_in": "r²SCAN", "starting_structure": "a calculated one from the Alexandria database"}, "values": {"sites": {"Sc": {"Vzz_1e21_V_per_m2": 1.64, "asymmetry": 0.97, "isotope": "45Sc", "quadrupole_coupling_size_MHz": 8.71, "highest_NQR_line_MHz": 1.68}, "Zr": {"Vzz_1e21_V_per_m2": -4.55, "asymmetry": 0.55, "isotope": "91Zr", "quadrupole_coupling_size_MHz": 19.4, "highest_NQR_line_MHz": 5.51}, "In": {"Vzz_1e21_V_per_m2": -14.7, "asymmetry": 0.08, "Vzz_axis": "at 41° to its shortest bond (to Zr)", "isotope": "115In", "quadrupole_coupling_size_MHz": 275, "highest_NQR_line_MHz": 45.8}}}, "ground_state": {"method": "r²SCAN", "program": "dft", "energy_above_hull_meV_per_atom": 10, "magnetic_order": "antiferromagnetic", "kind_of_order_is_decided_in_this_method": false}, "notes_on_the_results": {"notes": ["Among the atoms of In, Vzz lies along 2 different directions.", "By Löwdin's projections, In's p orbital along the axis of Vzz holds 1.00 electrons, and the two across it 0.74 each on average. These counts move charge from anions to cations, so they compare only between sites with like neighbours, and to about 0.03 electron. In our tests such counts followed large changes of a gradient, but not always those of about 10%.", "At Sc and Zr, a coarser mesh of k-points may change the gradient by up to a quarter, or by 0.04 × 10²¹ V/m² where it is small.", "Where the asymmetry is near 1, Vzz's sign and axis say little.", "The remaining notes are on the crystal's structure and ground state.", "Another structure of this formula, one from Alexandria in space group P4/mmm, lies 8 meV per atom below the crystal.", "The magnetic order is undecided, since the lowest states are too close to rank with confidence."]}, "run_times": {"this_property": ["r²SCAN single point with electric field gradients, 2 runs (16 atoms, spin-polarised): 88 s (264 k-points) and 2.1 min (576 k-points) on 16 vCPUs (AMD EPYC).", "r²SCAN single point (16 atoms, 612 k-points, spin-polarised): 3.2 min on 16 vCPUs (AMD EPYC).", "Together these used 1.8 vCPU-hours."]}}